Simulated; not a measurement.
{"formula": "C7H7Cl5Ru", "space_group": "P-1", "property": "Mössbauer parameters", "of": {"nucleus": "99Ru"}, "method": {"name": "r²SCAN+rVV10", "program": "dft", "known_error": "In our tests its isomer shifts missed 11 measured ones by 0.06 mm/s on average, of a range of 1.9."}, "notes": ["The parameters are for atoms at rest. Velocities are for the γ ray of 89.4 keV. The coupling is eQVzz, for the excited level's tabulated quadrupole moment Q of +231 mb (Stone, IAEA, INDC(NDS)-0833, 2021).", "The isomer shift is against Ru metal, from the density at the nucleus by a straight line that is fitted to the measured shifts of 11 sites. Four of those are complex ions, which we calculated in salts of our own choice. We haven't compared this nucleus's calculated couplings with measured ones.", "Where the asymmetry is near 1, the signs and Vzz's axis say little.", "The remaining notes are on the crystal's structure and ground state.", "In a crystal of molecules, the gap in r²SCAN+rVV10 was typically 35 to 45% narrower than by G₀W₀ in our tests."], "structure": {"cell": {"a": 7.935, "b": 8.098, "c": 9.611, "alpha": 68.92, "beta": 69.46, "gamma": 86.28}, "sites": [["Ru", "2i", 0.1103, 0.4467, 0.3168], ["C", "2i", 0.199, 0.3621, 0.1154], ["C", "2i", 0.219, 0.2235, 0.2479], ["C", "2i", 0.2762, 0.5359, 0.0678], ["C", "2i", 0.2776, 0.0811, 0.775], ["C", "2i", 0.3176, 0.2601, 0.3333], ["C", "2i", 0.3717, 0.5695, 0.1559], ["C", "2i", 0.3964, 0.4313, 0.2875], ["H", "2i", 0.1134, 0.3401, 0.0564], ["H", "2i", 0.1505, 0.0939, 0.2905], ["H", "2i", 0.1872, 0.1856, 0.7498], ["H", "2i", 0.2511, 0.6431, 0.9723], ["H", "2i", 0.3209, 0.1574, 0.4416], ["H", "2i", 0.4162, 0.7047, 0.129], ["H", "2i", 0.4611, 0.4596, 0.3593], ["Cl", "2i", 0.0562, 0.707, 0.398], ["Cl", "2i", 0.1784, 0.5123, 0.7129], ["Cl", "2i", 0.226, 0.9017, 0.7286], ["Cl", "2i", 0.2456, 0.0099, 0.9811], ["Cl", "2i", 0.4985, 0.8293, 0.3435]], "relaxed_in": "r²SCAN+rVV10", "starting_structure": "a measured one from the Crystallography Open Database"}, "values": {"sites": {"Ru": {"isomer_shift_mm_per_s": -0.65, "quadrupole_coupling_mm_per_s": 0.67, "Vzz_1e21_V_per_m2": 8.62, "asymmetry": 0.98}}}, "ground_state": {"method": "r²SCAN+rVV10", "program": "dft", "energy_above_hull_meV_per_atom": 158, "magnetic_order": "none"}, "notes_on_the_results": {"notes": ["At Ru the asymmetry is so near 1 that the quadrupole coupling and Vzz have no sign.", "By Löwdin's projections, Ru's d orbitals hold 6.93 electrons, and dxy + dx²−y² − (dxz + dyz)/2 − dz² is +0.42, with z along the axis of Vzz. These counts move charge from anions to cations, so they compare only between sites with like neighbours, and to about 0.03 electron. A positive imbalance makes Vzz more positive, but uneven p orbitals, which aren't counted, often outweigh it."]}, "run_times": {"this_property": ["r²SCAN+rVV10 single point with electric field gradients (40 atoms, 80 k-points): 12 s on 16 vCPUs (AMD EPYC).", "r²SCAN+rVV10 single point (40 atoms, 80 k-points): 26 s on 16 vCPUs (AMD EPYC).", "Together these used 10 vCPU-minutes."]}}